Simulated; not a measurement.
{"property": "how strain changes a hop's barrier", "host": "zinc-blende ZnS", "formula": "ZnS", "defect": "an interstitial N", "symbol": "N_i", "method": "Plane-wave PAW DFT, in a supercell of 256 sites with one k-point away from Γ, Gaussian smearing of 0.01 eV and no symmetry, at 0 K and without vibrations, dispersion or spin–orbit coupling. The starts are the lowest form and the highest saddle of the lowest path for long-range travel that a search with elastic bands had found in r²SCAN, without strain and with an older build. r²SCAN relaxed the atoms to 0.005 eV/Å without strain, and to 0.01 at each strain of the series. The saddle, to twice those forces, came from a minimum-mode search that tested its curvature and order once but not its ends, and was mostly followed by relaxations across that mode and our own Newton steps along it. HSE06 and PBEsol each moved the atoms again, without strain. Each method has its own lattice and elastic constants, and its cutoff's middle is 570 eV in r²SCAN, 510 eV in HSE06 and 510 eV in PBEsol. Each relaxed cell was searched for lower electronic states. A strained one starts from the unstrained structure and magnetic order, so another form may come lower under strain. Dipoles come from the stress less the perfect supercell's, averaged over the defect's own symmetry. Charged formation energies have Kumagai and Oba's correction, with r²SCAN's static permittivity and its slope in the strain. Their dipoles take the band edge's own slope, in place of the program's estimated offset. A barrier is a plain difference of energies.", "known_error": "This kind missed its check against measurements. The main methods missed five measured migration volumes, all small, by 93% of their mean size on average. Only one was in a host with a gap, germanium, where r²SCAN has the right sign but over twice the size. No saddle's anisotropy was checked. A migration volume can depend on the supercell's size, mostly in oxides and Ge. In r²SCAN a larger supercell changed 13 of 77 migration volumes by over 10% and 0.5 Å³, with a median of 19% among those. Ten of them were among the 32 in oxides, and two among the five in Ge.", "definitions": "Strain and stress are positive in tension. The conventional cell's a lies along x and its b in the plane of x and y, and tensors are listed as xx, yy, zz, yz, xz and xy. The elastic dipole is minus the formation energy's slope in the strain, with the atoms' chemical potentials fixed. The relaxation volume is that energy's slope in the pressure, where 1 Å³ is 6.24 meV/GPa. It's the crystal's change of volume at a fixed number of sites. An atom's listed neighbours are only its nearest, and may leave out bonds that are over about a tenth longer. A charged defect's values depend on where its electrons go, and have the Fermi level tied to the valence band's top unless they name the conduction band. Where a strain splits either edge, dipoles and slopes take its mean. The barrier is the saddle's energy over the lowest form's, which needn't lie beside it, and leaves out the defect's formation. The migration dipole is the saddle's less the mean over the lowest form's orientations, and a positive migration volume means that pressure raises the barrier. Under biaxial strain the crystal is a film on the named plane with a free face, and under uniaxial stress a bar along the named direction with free sides, both by linear elasticity. Slopes are for the printed orientation under each equivalent plane or direction. The series takes at each sign the one that lowers the energy most, as if the defect could turn, and does so for the form and the saddle separately, so it gives the easiest copy of this hop, which needn't be enough for long-range travel. The barrier's slopes hold only while a strain splits the lowest form's orientations by less than kT.", "notes": ["Another form lay within 0.15 eV of the lowest, and could fall below it under strain.", "This charge needn't be the stable one at a given Fermi level."], "host_crystal": {"space_group": "F-43m", "a_b_c_Å": {"r²SCAN": [5.39, 5.39, 5.39], "HSE06": [5.425, 5.425, 5.425], "PBEsol": [5.356, 5.356, 5.356]}, "volume_per_atom_Å3": {"r²SCAN": 19.58, "HSE06": 19.96, "PBEsol": 19.21}, "bulk_modulus_GPa": {"r²SCAN": 79, "HSE06": 75, "PBEsol": 79}, "elastic_constants_in_r²SCAN_GPa": {"C11": 107, "C12": 64, "C44": 50}, "band_gap_eV": {"r²SCAN": 2.71, "HSE06": 3.28, "PBEsol": 2.09}, "gap_under_pressure_meV_per_GPa": {"r²SCAN": 58.5, "HSE06": 63.2, "PBEsol": 54.6}}, "lowest_form": {"charge": -1, "net_spin_μB": 0, "structure_in_r²SCAN": {"point_group_within_0.04_Å": "m", "in_words": "One N has 1 S at 1.67 Å and 2 Zn at 1.88 to 1.90 Å, and lies 0.96 Å from a site of S, which in the perfect crystal has 4 neighbours at a mean 2.33 Å. One S has 1 N at 1.67 Å and 2 Zn at 2.23 Å, and lies 0.75 Å from a site of S, which in the perfect crystal has 4 neighbours at a mean 2.33 Å. The host's other largest moves are Zn by 0.32 Å.", "nearest_atoms_Å": ["S 0.82 -0.11 -0.11", "N -0.82 0.11 0.11", "Zn -1.37 1.38 1.38", "Zn -1.51 -1.14 -1.14", "Zn 1.72 1.55 -1.29", "Zn 1.72 -1.29 1.55"]}, "Bader_charges_and_volumes_in_r²SCAN": "N -1.43 e and 15.2 Å³; S -0.15 e and 21.3 Å³; the perfect host's S -0.97 e and 26.1 Å³; the perfect host's Zn +0.97 e and 13.1 Å³", "elastic_dipole_eV": {"r²SCAN": [9.5, 3.6, 3.6, -1.3, 0.4, 0.4], "HSE06": [9.4, 3.7, 3.7, -1.4, 0.3, 0.3], "PBEsol": [9.1, 3.2, 3.2, -1.1, 0.5, 0.5]}, "relaxation_volume_Å3": {"r²SCAN": 11.3, "HSE06": 11.9, "PBEsol": 10.5}, "relaxation_volume_with_the_Fermi_level_at_the_conduction_band_Å3": {"r²SCAN": 1.9, "HSE06": 1.8, "PBEsol": 1.8}}, "saddle": {"charge": -1, "net_spin_μB": 0, "structure_in_r²SCAN": {"point_group_within_0.04_Å": "1", "in_words": "One N lies between the sites, with 2 Zn at 1.85 to 1.99 Å and 1 S at 2.20 Å. The host's other largest moves are Zn by 0.90 Å, S by 0.53 Å and Zn by 0.38 Å.", "nearest_atoms_Å": ["N 0.00 0.00 0.00", "Zn 1.85 -0.10 -0.13", "Zn -0.77 0.37 1.79", "S -0.03 1.49 -1.62", "S -0.02 -1.80 1.40"]}, "Bader_charges_and_volumes_in_r²SCAN": "N -0.97 e and 13.6 Å³", "elastic_dipole_eV": {"r²SCAN": [8.4, 7.0, 2.7, -2.3, 1.3, -1.1], "HSE06": [8.3, 7.0, 2.6, -2.2, 1.4, -1.1], "PBEsol": [7.8, 6.3, 2.1, -1.7, 1.4, -1.2]}, "relaxation_volume_Å3": {"r²SCAN": 12.3, "HSE06": 12.7, "PBEsol": 11.0}, "relaxation_volume_with_the_Fermi_level_at_the_conduction_band_Å3": {"r²SCAN": 2.9, "HSE06": 2.6, "PBEsol": 2.2}}, "hop": {"largest_moves_between_its_ends": "N by (0.2, 1.3, -1.3) Å and Zn by (0.5, 0.2, -0.9) Å", "barrier_eV": {"r²SCAN": 1.5, "HSE06": 1.67, "PBEsol": 1.42}, "migration_dipole_eV": {"r²SCAN": [2.9, 1.5, -2.9, -2.3, 1.3, -1.1], "HSE06": [2.7, 1.5, -3.0, -2.2, 1.4, -1.1], "PBEsol": [2.6, 1.1, -3.0, -1.7, 1.4, -1.2]}, "migration_volume_Å3": {"r²SCAN": 1.0, "HSE06": 0.8, "PBEsol": 0.5}, "slopes_of_the_barrier": {"meV_per_%_of_biaxial_strain": {"(0 0 1)": {"r²SCAN": -78, "HSE06": -77, "PBEsol": -74}, "(0 1 0)": {"r²SCAN": 18, "HSE06": 20, "PBEsol": 18}, "(1 0 0)": {"r²SCAN": 49, "HSE06": 47, "PBEsol": 51}}, "meV_per_%_of_strain_under_uniaxial_stress": {"[1 1 0]": {"r²SCAN": -29, "HSE06": -28, "PBEsol": -26}, "[1 -1 0]": {"r²SCAN": -51, "HSE06": -50, "PBEsol": -49}, "[1 0 -1]": {"r²SCAN": 22, "HSE06": 24, "PBEsol": 23}, "[0 1 1]": {"r²SCAN": 47, "HSE06": 46, "PBEsol": 43}, "[0 1 -1]": {"r²SCAN": 3, "HSE06": 3, "PBEsol": 9}, "[1 0 1]": {"r²SCAN": -4, "HSE06": -4, "PBEsol": -5}}}, "classical_rates_with_an_assumed_prefactor_of_1e13_per_s": {"at_400_°C": {"log10_of_hops_per_s": {"r²SCAN": 1.8, "HSE06": 0.5, "PBEsol": 2.4}, "factor_at_1_GPa_of_pressure": {"r²SCAN": 0.9, "HSE06": 0.91, "PBEsol": 0.95}, "range_of_the_methods_in_decades": 1.9}}}, "agreement_of_the_methods": "Each of the defect's volumes and slopes has 3 methods. Of the 13 that aren't close to zero, they agree on every sign, and their range is a median 10% of the largest size.", "series_in_r²SCAN": {"hydrostatic_pressure": {"volume_change_%": [-1.5, 0.0, 1.5], "pressure_GPa": [1.22, 0.0, -1.14], "lowest_form": {"mean_distance_from_N_to_its_1_nearest_S_Å": [1.667, 1.669, 1.672]}, "saddle": {"mean_distance_from_N_to_its_2_nearest_Zn_Å": [1.92, 1.92, 1.921]}, "barrier_eV": [1.504, 1.498, 1.49]}, "biaxial_strain_on_(0 0 1)_unless_another_is_named": {"strain_%": [-2.0, -1.0, 0.0, 1.0, 2.0], "stress_GPa": [-2.03, -0.98, 0.0, 0.92, 1.78], "volume_change_per_unit_strain": 0.8, "lowest_form": {"plane": ["(1 0 0)", "(1 0 0)", null, "(0 0 1)", "(0 0 1)"], "mean_distance_from_N_to_its_1_nearest_S_Å": [1.66, 1.665, 1.669, 1.669, 1.669]}, "saddle": {"plane": ["(1 0 0)", "(1 0 0)", null, "(0 0 1)", "(0 0 1)"], "mean_distance_from_N_to_its_2_nearest_Zn_Å": [1.923, 1.922, 1.92, 1.918, 1.917]}, "barrier_eV": [1.586, 1.54, 1.498, 1.463, 1.426]}, "uniaxial_stress_along_[1 1 0]_unless_another_is_named": {"strain_%": [-1.0, 0.0, 1.0], "stress_GPa": [-0.99, 0.0, 0.96], "volume_change_per_unit_strain": 0.41, "lowest_form": {"direction": ["[0 1 1]", null, "[1 1 0]"], "mean_distance_from_N_to_its_1_nearest_S_Å": [1.666, 1.669, 1.669]}, "saddle": {"direction": ["[0 1 1]", null, "[1 -1 0]"], "mean_distance_from_N_to_its_2_nearest_Zn_Å": [1.919, 1.92, 1.92]}, "barrier_eV": [1.51, 1.498, 1.473]}}, "run_times": ["r²SCAN relaxation and search for lower states of the perfect supercell, in the DFT code (256 atoms): 295 s on 32 vCPUs (AMD EPYC).", "r²SCAN relaxation and search for lower states, in the DFT code (257 atoms): 400 s on 32 vCPUs (AMD EPYC 9755).", "r²SCAN relaxations and searches for lower states under strain of the perfect supercell, in the DFT code, 6 runs (256 atoms): 405 to 929 s each on 32 vCPUs (AMD EPYC, Intel Xeon).", "r²SCAN relaxations and searches for lower states under strain, in the DFT code (257 atoms): 3,226 s on 32 vCPUs (AMD EPYC 9755).", "r²SCAN saddle search and search for lower states, in the DFT code (257 atoms): 2,191 s on 32 vCPUs (AMD EPYC 9755).", "r²SCAN saddle searches and searches for lower states under strain, in the DFT code (257 atoms): 5,574 s on 32 vCPUs (AMD EPYC 9755).", "HSE06 relaxation and search for lower states of the perfect supercell, in the DFT code (256 atoms): 72 s on one H200.", "HSE06 relaxation and search for lower states, in the DFT code (257 atoms): 90 s on one H100.", "HSE06 saddle search and search for lower states, in the DFT code (257 atoms): 114 s on one H100.", "PBEsol relaxation and search for lower states of the perfect supercell, in the DFT code (256 atoms): 207 s on 32 vCPUs (AMD EPYC).", "PBEsol relaxation and search for lower states, in the DFT code (257 atoms): 303 s on 32 vCPUs (AMD EPYC 9755).", "PBEsol saddle search and search for lower states, in the DFT code (257 atoms): 543 s on 32 vCPUs (AMD EPYC 9755)."]}